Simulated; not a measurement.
{"formula": "SrMgH4", "space_group": "Cmc2_1", "property": "Seebeck coefficient against doping and temperature", "of": {"carriers": "holes"}, "method": {"name": "Boltzmann equation at a constant relaxation time, on r²SCAN's bands with spin–orbit coupling", "program": "The DFT code and BoltzTraP2 26.3.1", "known_error": "In our only tests with gaps over 1 eV in r²SCAN, on three oxides and TiCoSb, whose gaps reach 2.2 eV, it fell short of all 14 measured coefficients, typically by a third."}, "notes": ["BoltzTraP2 interpolated the bands from 225 k-points that symmetry leaves distinct, and misses further points near the edges by about 1 meV.", "Each mass is that of one parabolic band with as many holes and the same conductivity or Seebeck coefficient.", "The values without an axis are for grains of all orientations side by side.", "While one sign of carrier conducts, the coefficient depends on how the relaxation time changes with energy, and not on its length. The second set of values has scattering in proportion to the density of states, which in doped crystals missed measurements by more, nearly always falling short, and sometimes had the wrong sign.", "Doping only moves the Fermi level in the static crystal's bands, which is crude at 10²¹ per cm³. Phonon drag and polarons are left out, and whether the crystal can be so doped or so heated isn't calculated.", "The remaining notes are on the crystal's structure and ground state.", "The gap in r²SCAN is typically 20 to 30% too narrow, by our tests."], "caution": "The crystal's structure or ground state is in some doubt; see the notes after the results.", "values": {"net_doping_per_cm3": [1e+18, 1e+19, 1e+20, 1e+21], "seebeck_coefficient_microvolt_per_K": {"300 K": [476, 281, 113, 56], "600 K": [582, 386, 204, 94], "900 K": [658, 461, 272, 124]}, "seebeck_coefficient_with_scattering_by_density_of_states_microvolt_per_K": {"300 K": [422, 230, 72, 13], "600 K": [510, 314, 130, 30], "900 K": [568, 370, 180, 54]}, "seebeck_coefficient_by_axis_microvolt_per_K": {"a": {"300 K": [478, 283, 116, 73], "600 K": [600, 404, 226, 116], "900 K": [688, 491, 303, 146]}, "b": {"300 K": [475, 280, 111, 38], "600 K": [571, 374, 190, 68], "900 K": [634, 436, 246, 94]}, "c": {"300 K": [474, 279, 110, 40], "600 K": [572, 375, 191, 73], "900 K": [638, 440, 250, 103]}}, "conductivity_over_relaxation_time_1e18_per_ohm_m_s": {"300 K": [0.031, 0.31, 3.0, 24], "600 K": [0.029, 0.29, 2.8, 23], "900 K": [0.026, 0.26, 2.5, 22]}, "conductivity_over_relaxation_time_by_axis_1e18_per_ohm_m_s": {"a": {"300 K": [0.033, 0.33, 3.2, 36], "600 K": [0.032, 0.32, 3.2, 36], "900 K": [0.033, 0.33, 3.3, 35]}, "b": {"300 K": [0.031, 0.31, 3.0, 18], "600 K": [0.028, 0.28, 2.6, 17], "900 K": [0.023, 0.23, 2.2, 15]}, "c": {"300 K": [0.029, 0.29, 2.7, 18], "600 K": [0.026, 0.26, 2.4, 16], "900 K": [0.022, 0.22, 2.1, 15]}}, "fermi_level_below_the_valence_band_top_eV": {"300 K": [-0.08, -0.01, 0.08, 0.29], "600 K": [-0.21, -0.09, 0.05, 0.28], "900 K": [-0.38, -0.2, -0.01, 0.25]}, "conductivity_mass_in_electron_masses": {"300 K": [0.91, 0.91, 0.95, 1.2], "600 K": [0.98, 0.99, 1.0, 1.2], "900 K": [1.1, 1.1, 1.1, 1.3]}, "seebeck_mass_in_electron_masses": {"300 K": [0.87, 0.87, 0.9, 1.9], "600 K": [0.99, 1.0, 1.1, 1.7], "900 K": [1.2, 1.2, 1.3, 1.6]}, "highest_power_factor_over_relaxation_time_1e10_W_per_m_K2_s": {"300 K": 7.6, "600 K": 20, "900 K": 34}, "doping_at_that_power_factor_per_cm3": {"300 K": 1e+21, "600 K": 9e+20, "900 K": 9e+20}, "seebeck_coefficient_at_that_power_factor_microvolt_per_K": {"300 K": 57, "600 K": 98, "900 K": 131}, "with_a_coefficient_of_at_least_100_microvolt_per_K": {"highest_power_factor_over_relaxation_time_1e10_W_per_m_K2_s": {"300 K": 3.8, "600 K": 20}, "doping_at_that_power_factor_per_cm3": {"300 K": 8e+19, "600 K": 9e+20}, "seebeck_coefficient_at_that_power_factor_microvolt_per_K": {"300 K": 129, "600 K": 101}}, "gap_of_these_bands_eV": 3.2}, "structure": {"cell": {"a": 3.956, "b": 13.513, "c": 5.562}, "sites": [["Sr", "4a", 0, 0.1515, 0], ["Mg", "4a", 0, 0.4153, 0.0444], ["H", "4a", 0, 0.0752, 0.5733], ["H", "4a", 0, 0.3, 0.2464], ["H", "4a", 0, 0.3338, 0.7682], ["H", "4a", 0, 0.4616, 0.3858]], "relaxed_in": "r²SCAN", "starting_structure": "a calculated one from the Materials Project"}, "ground_state": {"method": "r²SCAN", "program": "dft", "energy_above_hull_meV_per_atom": 0, "magnetic_order": "none"}, "notes_on_the_results": {"notes": ["The bands have a gap of 3.20 eV, against a gap of 3.20 eV without spin–orbit coupling.", "Within 0.3 eV of their top, the valence bands have maxima at the zone-boundary point k = (0, 1, 0) (one valley), at a point near k = (0, 0, 0.4) (2 valleys, 0.22 eV lower) and at the zone-boundary point k = (0, 0, 0.5) (one valley, in one spin–orbit branch, 0.28 eV lower). Here k is in the reciprocal axes of the conventional cell. Valleys with a barrier of under 15 meV between them count as one. Where the coupling parts the spins, a valley that is named for a point may lie beside it.", "The highest power factor is sought among the dopings of 10¹⁷ to 10²¹ per cm³ that give the coefficient the carriers' own sign, and leave the Fermi level within 0.5 eV of the gap. At 300 and 600 K its coefficient is under 100 μV/K in size, so the carriers' own conduction of heat would leave a poor thermoelectric.", "The remaining notes are on the crystal's structure and ground state.", "Learned potentials relaxed some other structures of this formula and put them higher, and DFT didn't calculate them, so one may still be lower."]}, "run_times": {"this_property": ["r²SCAN+SOC single point with band energies, 2 runs (12 atoms, 72 k-points): 9 s (bands at 70 k-points) and 22 s (bands at 195 k-points) on 16 vCPUs (AMD EPYC).", "BoltzTraP2, band interpolation and Boltzmann transport (12 atoms, 14 bands, 225 irreducible k-points): 6 s on 4 vCPUs (Intel Xeon).", "BoltzTraP2, band interpolation and search for valleys (12 atoms, 14 bands, 225 irreducible k-points): 3 s on 4 vCPUs (AMD EPYC).", "Together these used 8.9 vCPU-minutes."]}}